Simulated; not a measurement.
{"material": "amorphous Si₇₆H₂₄ at 2.329 g/cm³", "nominal_atomic_percent": {"H": 24.0, "Si": 76.0}, "how_its_cells_were_made": "Learned potentials (NEPs) cooled 6 melts of about 118 atoms (starting temperature 1800 to 2100 K) at 4.3 to 270 K/ps, at the stated density. Of several coolings of each, the amorphous one of lowest energy was annealed by the learned potential PET-MAD. The amorphous ones were 4 from NEP89 and 2 from the NEP fitted to PBEsol. VASP, in r²SCAN+rVV10 without spin, then relaxed each glass's atoms at 0 K. Springs hindered gas molecules from forming while it was hot. The density is an input. So fast a quench leaves far more dangling bonds than a real film has, and the composition may really crystallise or unmix.", "cell": "Number 2 of 6. One cell's values scatter about the glass's.", "atoms_in_the_cell": {"H": 28, "Si": 89}, "structure": {"method": "A learned potential's quench, last relaxed in r²SCAN+rVV10 by our DFT code.", "cubic_cell_side_angstrom": 12.17, "positions_angstrom": {"H": [[1.91, 3.79, 10.12], [9.83, 11.39, 4.42], [1.26, 12.07, 7.19], [1.41, 1.58, 0.86], [3.76, 3.51, 8.67], [0.22, 7.85, 6.91], [1.88, 10.05, 6.73], [1.68, 6.2, 6.07], [11.89, 2.53, 11.51], [9.51, 1.39, 3.34], [2.43, 1.52, 8.43], [0.76, 11.43, 4.57], [2.17, 8.85, 9.74], [5.08, 2.94, 5.19], [1.53, 1.4, 10.45], [2.65, 2.13, 6.01], [1.31, 1.41, 3.52], [0.22, 2.61, 9.0], [0.95, 9.19, 3.29], [4.24, 1.61, 2.89], [3.06, 0.14, 1.15], [6.64, 2.84, 9.92], [4.16, 3.26, 10.65], [1.23, 10.98, 9.11], [2.46, 7.5, 7.49], [0.97, 8.24, 5.04], [2.18, 9.04, 11.86], [2.27, 11.38, 11.21]], "Si": [[5.54, 11.39, 1.95], [3.67, 12.11, 5.06], [5.56, 2.85, 0.54], [3.0, 9.25, 0.92], [0.07, 3.77, 6.16], [5.75, 5.4, 4.09], [7.65, 6.1, 0.69], [6.91, 12.13, 10.99], [9.35, 6.6, 11.02], [5.79, 5.55, 7.59], [1.78, 5.81, 3.08], [10.66, 10.4, 6.96], [8.66, 10.4, 8.15], [8.9, 4.26, 10.9], [11.6, 9.73, 11.23], [6.6, 8.0, 1.34], [9.22, 6.55, 6.62], [7.55, 2.45, 1.61], [8.13, 9.09, 4.26], [5.85, 7.69, 6.58], [3.17, 7.12, 1.82], [9.45, 3.79, 8.7], [0.22, 11.57, 0.27], [11.68, 8.61, 7.98], [5.36, 1.51, 5.49], [0.86, 6.78, 4.97], [3.98, 2.95, 2.28], [2.1, 2.9, 0.95], [3.13, 10.84, 6.93], [3.53, 4.49, 3.99], [5.9, 6.12, 9.88], [10.97, 0.51, 9.18], [11.17, 11.44, 2.17], [0.42, 5.78, 9.41], [10.36, 7.82, 2.07], [3.66, 4.57, 7.64], [10.97, 3.17, 2.06], [2.44, 3.6, 5.88], [7.58, 7.76, 9.96], [9.05, 1.56, 8.4], [11.66, 9.4, 3.17], [9.87, 10.89, 10.16], [4.73, 10.42, 3.97], [2.92, 6.12, 11.92], [8.99, 11.32, 1.54], [11.02, 1.26, 3.33], [2.92, 3.85, 11.21], [7.66, 6.88, 4.75], [0.14, 1.21, 10.94], [11.97, 0.12, 7.13], [3.91, 7.26, 10.23], [3.62, 11.64, 10.64], [5.17, 7.24, 2.93], [9.91, 4.39, 3.74], [11.34, 1.68, 5.58], [5.45, 0.93, 7.71], [9.46, 2.6, 0.31], [8.79, 6.15, 2.75], [10.53, 6.79, 8.83], [4.19, 8.25, 4.8], [5.31, 9.62, 0.49], [11.8, 3.86, 8.43], [6.94, 1.51, 9.29], [0.9, 9.58, 9.49], [7.96, 8.21, 7.7], [7.37, 0.54, 4.84], [6.61, 4.54, 11.46], [1.78, 0.0, 3.77], [5.04, 0.56, 0.04], [4.83, 9.46, 7.74], [8.46, 9.16, 1.96], [0.56, 4.56, 1.47], [7.45, 0.4, 2.59], [6.49, 11.01, 7.45], [8.37, 3.42, 5.31], [4.51, 9.52, 10.01], [10.17, 9.98, 4.82], [2.09, 11.28, 1.64], [6.69, 10.57, 5.17], [11.15, 7.63, 12.12], [11.04, 5.64, 5.36], [6.67, 9.79, 10.77], [3.37, 0.37, 8.53], [9.06, 0.28, 11.74], [7.35, 3.92, 3.36], [9.1, 1.4, 6.1], [2.54, 6.44, 8.53], [0.58, 6.0, 11.76], [7.96, 4.72, 7.16]]}}, "density": {"method": "It's an input.", "g_per_cm3": 2.33}, "pressure": {"method": "The static pressure at that density, in r²SCAN+rVV10 by our DFT code.", "known_error": "It was within 1.5 GPa of VASP's in 19 films. It depends on the quench, and isn't a prediction of a deposited film's stress.", "gpa": 5.8}, "thermal_conductivity": {"method": "Calculated by the harmonic theory of Allen and Feldman, in r²SCAN+rVV10 without spin, by our plane-wave PAW DFT code. That relaxed the cell's atoms again at its volume, to 0.003 eV/Å, and found its force constants by perturbation theory, at 500 eV and the k-point (¼, ¼, ¼). They were interpolated to 4×4×4 wavevectors. The long-ranged forces of the Born charges are left out in this cell, where the filled and empty levels at that k-point, which may be a defect's, lie within 0.5 eV, and the levels there are smeared by 0.05 eV. A mode's diffusivity sums its couplings to the others by the heat flux, and we gave that sum's delta function a Gaussian's standard deviation of 1.2 meV, which is four spacings of the lower half of the modes. The modes have Bose–Einstein statistics, and the structure is frozen at every temperature. Anharmonicity, the long free paths of sound waves, any electrons' heat and a film's interfaces are left out.", "known_error": "It failed its check, and can read far too low. For 17 films of silicon nitride, silicon and carbon at room temperature, it gave a median 0.7 of the measured value, and 0.4 to 1.0 for eight in ten. It told them apart no better than one constant does. Hydrogenated silicon came out at a third of the measured value, and a bulk diamond-like carbon at under a tenth. Three carbon films read 0.8 to 1.5 at room temperature, and 0.4 to 0.9 at 100 K.", "cautions": ["Some of these results are doubtful; see the notes after them."], "at_300_k_w_per_m_k": 0.574, "along_x_y_and_z_at_300_k_w_per_m_k": [0.53, 0.526, 0.668], "by_temperature_w_per_m_k": {"100 K": 0.357, "150 K": 0.454, "200 K": 0.513, "250 K": 0.55, "300 K": 0.574, "400 K": 0.602, "500 K": 0.617, "600 K": 0.625}, "notes_on_the_results": {"cautions": ["In this cell, halving or doubling the Gaussian changes the value at 100 K by 12%."]}}, "run_times": ["r²SCAN+rVV10 relaxation, perturbation theory and Allen–Feldman sums in our DFT code (117 atoms): 1,621 s on 16 vCPUs (AMD EPYC)."]}